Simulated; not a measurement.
{"formula": "K2PO4", "space_group": "P2_1/c", "property": "orbital make-up of the electronic states", "method": {"name": "r²SCAN, with Löwdin's projections of the states", "program": "our DFT code", "known_error": "In our tests on 61 crystals, our DFT code and VASP agreed within 0.05 eV on a centre and 1 point on a share nine times in ten, but another choice of orbitals often changes a share by 10 to 60% of itself, and typically moves a centre by 0.1 eV, or by 0.3 for an early metal's d and 0.7 for a metal's p."}, "notes": ["Our DFT code projects the states on free atoms' orbitals, made orthogonal by Löwdin's method, and our own script averages over energy, so counts and shares are approximate.", "A shell's centre is the mean energy of the middle 80% of its filled states, over all its element's atoms, and its marks are the means around their 10% and 90% points. Its count includes its share of the bonds, so a formally empty shell has one too.", "What a shell has below the lowest energy that is counted, as in the 2s bands of N, O and F, is left out, so its count can be short.", "Energies are from the valence-band top, and states are counted down to −12 eV, or −17 for K 3p. A shell may have gaps between its marks, so its centre is a mean and needn't be a level. Weight in a distant band can pull a mark far out, and the centre too.", "The shares of the highest filled and the lowest empty state are means over any states that are degenerate with them. Those within 0.3 eV can differ, since a flatter band nearby can outweigh that state.", "The rest of the states lies in shells that aren't named, such as most elements' outer s, or in no orbital, as between the atoms. Most metals' empty p shells aren't projected on, so their neighbours' counts and shares take in part of that weight.", "The remaining notes are on the crystal's structure and ground state.", "The gap in r²SCAN is typically 20 to 30% too narrow, by our tests."], "structure": {"cell": {"a": 5.886, "b": 10.195, "c": 7.349, "beta": 99.56}, "sites": [["K", "4e", 0.2379, 0.23, 0.4734], ["K", "4e", 0.2519, 0.5841, 0.3285], ["P", "4e", 0.277, 0.5756, 0.7796], ["O", "4e", 0.0688, 0.651, 0.8177], ["O", "4e", 0.2248, 0.0536, 0.1793], ["O", "4e", 0.3913, 0.5378, 0.9995], ["O", "4e", 0.4568, 0.6557, 0.7042]], "relaxed_in": "r²SCAN", "starting_structure": "a calculated one from the Materials Project"}, "values": {"filled_shells": {"K 3p": {"electrons_per_atom": 6.0, "centre_eV": -11.34, "lower_mark_eV": -11.6, "upper_mark_eV": -11.0}, "P 3p": {"electrons_per_atom": 1.1, "centre_eV": -4.36, "lower_mark_eV": -7.3, "upper_mark_eV": -2.3}, "O 2p": {"electrons_per_atom": 4.9, "centre_eV": -2.45, "lower_mark_eV": -6.2, "upper_mark_eV": -0.3}}, "shares_within_0.3_eV_of_the_valence_band_top_percent": {"O 2p": 99, "the rest": 1}, "shares_within_0.3_eV_of_the_conduction_band_bottom_percent": {"O 2p": 82, "P 3p": 2, "the rest": 16}, "shares_of_the_highest_filled_state_percent": {"O 2p": 99, "the rest": 1}, "shares_of_the_lowest_empty_state_percent": {"O 2p": 78, "P 3p": 2, "the rest": 21}}, "ground_state": {"method": "r²SCAN", "program": "our DFT code", "energy_above_hull_meV_per_atom": 36, "magnetic_order": "none"}, "notes_on_the_results": {"notes": ["The highest energy at which K 3p holds most of the states is −10.87 eV, and the next band begins 2.65 eV above that."]}, "run_times": {"this_property": ["Our DFT code, r²SCAN single point with density of states (28 atoms, 60 k-points, 480-point k-mesh for the density of states): 67 s on 16 vCPUs (AMD EPYC)."]}}